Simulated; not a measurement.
{"formula": "LaTaVGe2", "space_group": "I-4m2", "property": "electric field gradients and quadrupole couplings", "method": {"name": "r²SCAN", "program": "dft", "known_error": "In our tests on 74 crystals, none a known magnet or with a U, 83 quadrupole couplings lay typically 10% from the measured ones, but small ones can be far off, and in four salts with nearly degenerate d orbitals Fe's Mössbauer splittings were mostly 1.6 to 3 times too large."}, "notes": ["The gradients are for atoms at rest. Vzz is the tensor's principal value of largest size. A coupling is the size of eQVzz/h, for the isotope's tabulated quadrupole moment Q (Stone, IAEA, INDC(NDS)-0833, 2021).", "Spin–orbit coupling is left out, which can move the gradients at and beside Ta. In our tests it moved some heavy elements' by next to nothing, and Bi's in Bi₂Se₃ by over half.", "The gradients are those of the magnetic state, whose order, uneven filling of the orbitals or slight distortion can give a site a gradient or an asymmetry that the structure's symmetry forbids. Where it makes a site's atoms differ, the largest is given. An NQR line leaves out the hyperfine field of that order, which would split it."], "caution": "Some of these results are doubtful; see the notes after them.", "values": {"sites": {"La": {"Vzz_1e21_V_per_m2": -9.69, "asymmetry": 0.01, "isotope": "139La", "quadrupole_coupling_size_MHz": 48.2, "highest_NQR_line_MHz": 10.3}, "Ta": {"Vzz_1e21_V_per_m2": 3.49, "asymmetry": 0.21, "isotope": "181Ta", "quadrupole_coupling_size_MHz": 267, "highest_NQR_line_MHz": 57.0}, "V": {"Vzz_1e21_V_per_m2": 2.85, "asymmetry": 0.08, "Vzz_axis": "along c", "isotope": "51V", "quadrupole_coupling_size_MHz": 3.59, "highest_NQR_line_MHz": 0.768}, "Ge": {"Vzz_1e21_V_per_m2": 9.67, "asymmetry": 0.46, "isotope": "73Ge", "quadrupole_coupling_size_MHz": 45.8, "highest_NQR_line_MHz": 7.51}}}, "structure": {"cell": {"a": 4.081, "c": 12.009}, "sites": [["La", "2a", 0, 0, 0], ["Ta", "2c", 0, 0.5, 0.25], ["V", "2d", 0, 0.5, 0.75], ["Ge", "4e", 0, 0, 0.3872]], "relaxed_in": "r²SCAN", "starting_structure": "a calculated one from the Alexandria database"}, "ground_state": {"method": "r²SCAN", "program": "dft", "energy_above_hull_meV_per_atom": 90, "magnetic_order": "antiferromagnetic"}, "notes_on_the_results": {"notes": ["By Löwdin's projections, V's d orbitals hold 3.87 electrons, and dxy + dx²−y² − (dxz + dyz)/2 − dz² is +0.09, with z along the axis of Vzz. These counts move charge from anions to cations, so they compare only between sites with like neighbours, and to about 0.03 electron. A positive imbalance makes Vzz more positive, but uneven p orbitals, which aren't counted, often outweigh it.", "At La, Ta and Ge, a coarser mesh of k-points may change the gradient by up to a quarter, or by 0.04 × 10²¹ V/m² where it is small.", "The remaining notes are on the crystal's structure and ground state.", "Only some starts reach its moments, and DFT often gives such a metal moments that the real one lacks, so this one's may not be real."]}, "run_times": {"this_property": ["r²SCAN single point with electric field gradients, 2 runs (10 atoms, spin-polarised): 1.7 min (972 k-points) and 3.7 min (1,890 k-points) on 16 vCPUs (AMD EPYC).", "r²SCAN single point (10 atoms, 432 k-points, spin-polarised): 73 s on 16 vCPUs (AMD EPYC).", "Together these used 1.8 vCPU-hours."]}}